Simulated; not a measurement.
{"material": "Sc₂Pt on 4H-SiC(000-1)", "family": "contacts to silicon carbide", "design": {"semiconductor": "4H-SiC", "face": "(000-1)", "contact": "Sc2Pt"}, "name": "Sc₂Pt on 4H-SiC(000-1)", "semiconductor": "4H-SiC", "semiconductor_face": "(000-1)", "contact": "Sc2Pt", "contact_structure": "relaxed from COD 2106085", "contact_space_group": "Pnma", "spin": "none, so any magnetic order is left out", "terminating_element": null, "segregated_element": null, "method": "Periodic cells of alternating semiconductor and contact, each with two interfaces and its own orientation of the contact, which takes the strain. The learned potential PET-MAD chose each cell's endings and arrangement. Our DFT code then relaxed all but the semiconductor's middle in r²SCAN (PAW, 480 eV). A barrier joins r²SCAN's Fermi level to the bulk's HSE06 band edges through the electrostatic potential in that middle, with spin–orbit coupling in the valence edge. It is the named face's, and the interface energy is the mean of that face's and the opposite one's. The interface energy is against the bulk semiconductor and the strained contact, whose strain energy is the learned potential's, at the chemical potentials given, which are in the middle of any range that is left free, and against the pure element for any added atoms. That with no reservoir has each cell at the potentials that favour it least, of those that the two crystals allow. A relaxation has settled once its forces are under 0.12 eV/Å and the next step promises under 0.03 eV, or once they are under 0.35 eV/Å and two steps have gained under 0.03 eV.", "check_against_measurements": {"summary": "This method failed its comparison with measurements on such contacts. Against 8 published barriers of cleanly laid or reacted contacts on bare 6H-SiC, it was 0.39 eV off (root mean square), and 0.18 eV too high on average. Seven more, on oxygen-covered 3C-SiC, were 0.71 eV too low. Over all 15, the difference between two contacts was 0.51 eV off, which is worse than the 0.41 eV of predicting none, and had the right sign in only 12 of 23 pairs that differ by 0.2 eV or more. Most compounds, and interface energies, are unchecked. The calculated gaps are 0.11 to 0.14 eV under the measured ones in Hara's thesis (Kyoto University). So these values are this method's, and aren't known to be a real contact's.", "properties": {}}, "notes": ["with one cell, the barrier is that of the arrangement found, and another search could give a different one", "on this polar face the barrier is rough, as the potential's slope in the semiconductor's middle is followed in a straight line to the face", "every interface is clean and at 0 K; the search lets the outer 3 to 4 Å of each crystal mix, which for a reactive metal can take up most or all of the contact, as that may be only 11 Å thick", "the search is short and can miss the lowest arrangement, and the barriers have no image lowering or band bending", "the k-mesh is shifted to leave out the zone's centre, so states at a band's very edge aren't sampled; a negative barrier means that the Fermi level lies in the band, and its size is rough", "VASP supplied the band edges' small steps from the k-mesh to the true extrema, and the spin–orbit shift", "the search could add or remove outer atoms, so the element that meets the contact needn't be the one that usually ends this face"], "electron_barrier_eV": 1.32, "hole_barrier_eV": 1.81, "hse06_band_gap_eV": 3.14, "interface_energy_J_per_m2": 1.07, "interface_energy_with_no_reservoir_J_per_m2": 1.19, "values_are": "means over the cells", "cells_without_a_result": 0, "barrier_standard_error_eV": 0.27, "barrier_standard_error_is": "from the 0.27 eV by which such a contact's cells usually scatter", "chemical_potentials_against_the_elements_eV": {"Si": -0.36, "C": -0.36, "Sc": -0.81, "Pt": -1.61}, "cells": [{"contact_face": "(100)", "contact_strains_percent": [2.6, -2.8], "area_angstrom2": 73.7, "formula": "C81Pt16Sc31Si82", "electron_barrier_eV": 1.32, "hole_barrier_eV": 1.81, "interface_energy_J_per_m2": 1.07, "rough_electron_barrier_at_the_opposite_face_eV": 1.25, "k_mesh": [4, 4, 1], "largest_force_eV_per_angstrom": 0.099, "relaxation_settled": true, "thickest_mixed_layer_angstrom": 0.2, "contact_atoms": 47, "contact_atoms_over_3.6_angstrom_from_the_semiconductors": 31, "structure_from_the_learned_potential": {"lattice_angstrom": [[9.227, 0.0, 0.0], [4.614, 7.991, 0.0], [-5.228, -3.476, 35.822]], "species": ["Sc", "Sc", "Pt", "Sc", "Sc", "Sc", "Sc", "Sc", "Sc", "Sc", "Pt", "Pt", "Pt", "Si", "Si", "Si", "Si", "Si", "Si", "Si", "Si", "Si", "C", "C", "C", "C", "C", "C", "C", "C", "C", "Si", "Si", "Si", "Si", "Si", "Si", "Si", "Si", "Si", "C", "C", "C", "C", "C", "C", "C", "C", "C", "Si", "Si", "Si", "Si", "Si", "Si", "Si", "Si", "Si", "C", "C", "C", "C", "C", "C", "C", "C", "C", "Si", "Si", "Si", "Si", "Si", "Si", "Si", "Si", "Si", "C", "C", "C", "C", "C", "C", "C", "C", "C", "Si", "Si", "Si", "Si", "Si", "Si", "Si", "Si", "Si", "C", "C", "C", "C", "C", "C", "C", "C", "C", "Si", "Si", "Si", "Si", "Si", "Si", "Si", "Si", "Si", "C", "C", "C", "C", "C", "C", "C", "C", "C", "Si", "Si", "Si", "Si", "Si", "Si", "Si", "Si", "Si", "C", "C", "C", "C", "C", "C", "C", "C", "C", "Si", "Si", "Si", "Si", "Si", "Si", "Si", "Si", "Si", "C", "C", "C", "C", "C", "C", "C", "C", "C", "Si", "Si", "Si", "Si", "Si", "Si", "Si", "Si", "Si", "C", "C", "C", "C", "C", "C", "C", "C", "C", "Sc", "Sc", "Si", "Sc", "Sc", "Sc", "Sc", "Pt", "Pt", "Pt", "Pt", "Sc", "Sc", "Sc", "Sc", "Sc", "Sc", "Sc", "Sc", "Pt", "Pt", "Pt", "Pt", "Sc", "Sc", "Sc", "Sc", "Sc", "Sc", "Sc", "Sc", "Pt", "Pt", "Pt", "Pt"], "cartesian_positions_angstrom": [[5.36, 0.572, -14.88], [0.791, 0.554, -14.887], [12.299, 7.167, -14.54], [5.879, 3.486, -13.861], [9.523, 3.493, -13.889], [7.693, 6.826, -13.664], [3.082, 3.154, -12.641], [4.722, 6.223, -12.624], [10.656, 6.218, -12.631], [7.698, 1.068, -12.594], [7.71, 4.572, -12.328], [1.38, 0.92, -12.352], [4.794, 0.927, -12.349], [3.078, 5.29, -10.514], [7.692, 2.824, -10.427], [9.13, 5.281, -10.403], [6.256, 5.279, -10.409], [0.069, 0.043, -10.41], [6.092, 0.042, -10.409], [10.702, 2.617, -10.381], [4.681, 2.617, -10.378], [3.075, 0.042, -10.357], [7.692, 0.939, -9.91], [10.743, 6.207, -9.904], [4.641, 6.207, -9.906], [3.077, 3.513, -9.857], [7.69, 6.264, -9.703], [6.141, 3.555, -9.69], [9.242, 3.554, -9.688], [1.547, 0.892, -9.643], [4.608, 0.89, -9.647], [4.624, 6.211, -7.939], [10.755, 6.211, -7.938], [7.69, 0.914, -7.931], [3.076, 3.54, -7.912], [9.227, 3.553, -7.833], [6.153, 3.554, -7.835], [7.689, 6.227, -7.835], [1.539, 0.889, -7.798], [4.614, 0.889, -7.801], [12.302, 7.11, -7.343], [4.598, 4.448, -7.281], [10.78, 4.447, -7.28], [6.137, 7.094, -7.241], [9.214, 1.773, -7.242], [6.165, 1.774, -7.244], [9.241, 7.094, -7.241], [7.69, 4.448, -7.234], [3.076, 1.789, -7.222], [6.16, 1.775, -5.346], [7.69, 4.444, -5.344], [9.236, 7.098, -5.346], [9.219, 1.776, -5.346], [10.774, 4.446, -5.364], [12.304, 7.106, -5.389], [3.076, 1.785, -5.334], [4.606, 4.446, -5.364], [6.144, 7.098, -5.345], [7.69, 0.881, -4.726], [9.232, 3.556, -4.727], [10.776, 6.217, -4.732], [1.535, 0.888, -4.722], [3.076, 3.559, -4.722], [4.604, 6.217, -4.732], [4.617, 0.888, -4.722], [6.147, 3.556, -4.728], [7.69, 6.219, -4.72], [7.69, 0.888, -2.832], [9.227, 3.552, -2.832], [10.765, 6.215, -2.832], [1.538, 0.888, -2.832], [3.076, 3.552, -2.832], [4.614, 6.215, -2.832], [4.614, 0.888, -2.832], [6.152, 3.552, -2.832], [7.69, 6.215, -2.832], [0.0, 0.0, -2.209], [1.538, 2.664, -2.209], [3.076, 5.327, -2.209], [3.076, 0.0, -2.209], [4.614, 2.664, -2.209], [6.152, 5.327, -2.209], [6.152, 0.0, -2.209], [7.69, 2.664, -2.209], [9.227, 5.327, -2.209], [0.0, 0.0, -0.315], [1.538, 2.664, -0.315], [3.076, 5.327, -0.315], [3.076, 0.0, -0.315], [4.614, 2.664, -0.315], [6.152, 5.327, -0.315], [6.152, 0.0, -0.315], [7.69, 2.664, -0.315], [9.227, 5.327, -0.315], [7.69, 0.888, 0.315], [9.227, 3.552, 0.315], [10.765, 6.215, 0.315], [1.538, 0.888, 0.315], [3.076, 3.552, 0.315], [4.614, 6.215, 0.315], [4.614, 0.888, 0.315], [6.152, 3.552, 0.315], [7.69, 6.215, 0.315], [7.69, 0.888, 2.203], [9.227, 3.552, 2.203], [10.765, 6.215, 2.203], [1.538, 0.888, 2.203], [3.076, 3.552, 2.203], [4.614, 6.215, 2.203], [4.614, 0.888, 2.203], [6.152, 3.552, 2.203], [7.69, 6.215, 2.203], [6.152, 1.776, 2.826], [7.69, 4.44, 2.826], [9.227, 7.103, 2.826], [9.227, 1.776, 2.826], [10.765, 4.44, 2.826], [12.303, 7.103, 2.826], [3.076, 1.776, 2.826], [4.614, 4.44, 2.826], [6.152, 7.103, 2.826], [6.149, 1.773, 4.722], [7.687, 4.439, 4.72], [9.228, 7.106, 4.723], [9.227, 1.773, 4.719], [10.767, 4.44, 4.721], [12.302, 7.104, 4.715], [3.079, 1.774, 4.724], [4.612, 4.436, 4.719], [6.152, 7.105, 4.716], [7.687, 0.884, 5.355], [9.227, 3.549, 5.345], [10.768, 6.219, 5.355], [1.54, 0.886, 5.356], [3.077, 3.548, 5.361], [4.612, 6.215, 5.343], [4.614, 0.887, 5.373], [6.147, 3.547, 5.356], [7.688, 6.22, 5.35], [4.611, 6.212, 7.218], [9.226, 3.545, 7.221], [7.692, 6.223, 7.231], [7.684, 0.886, 7.238], [1.544, 0.891, 7.241], [10.767, 6.219, 7.239], [6.144, 3.536, 7.242], [3.076, 3.539, 7.251], [4.613, 0.889, 7.27], [9.228, 5.326, 7.824], [6.149, 5.323, 7.83], [0.001, -0.005, 7.845], [7.689, 2.657, 7.851], [3.081, 5.322, 7.857], [10.76, 2.661, 7.868], [3.077, 0.003, 7.894], [6.15, 0.002, 7.897], [4.61, 2.656, 7.912], [9.23, 5.31, 9.698], [6.142, 5.326, 9.696], [0.013, -0.008, 9.723], [7.707, 2.669, 9.741], [3.1, 5.328, 9.741], [10.743, 2.667, 9.77], [7.636, 7.979, 9.806], [10.826, 7.966, 9.807], [4.599, 2.704, 9.84], [9.217, 3.565, 10.345], [7.691, 6.186, 10.388], [10.768, 6.18, 10.411], [6.182, 3.556, 10.423], [1.509, 0.9, 10.458], [7.73, 0.9, 10.452], [4.632, 6.215, 10.463], [3.031, 3.547, 10.464], [4.619, 0.883, 10.562], [9.227, 6.956, 11.946], [6.317, 1.854, 12.06], [9.045, 3.903, 12.215], [2.852, 1.807, 12.183], [6.526, 5.185, 12.25], [9.184, 0.158, 12.34], [11.803, 5.039, 12.317], [9.735, 2.465, 13.893], [6.982, 7.242, 13.986], [11.54, 7.124, 13.905], [4.771, 3.056, 13.883], [9.179, 5.336, 14.488], [4.797, 5.524, 14.697], [4.672, 0.592, 15.036], [9.363, 0.436, 15.505], [7.186, 2.925, 15.251], [2.482, 3.36, 15.415], [11.558, 6.582, 16.437], [7.107, 6.61, 16.668], [7.119, 1.151, 17.273], [2.462, 1.232, 16.92], [4.668, 5.206, 17.277], [9.387, 5.162, 17.2], [4.789, 2.481, 17.671], [9.383, 2.533, 17.779], [9.608, 7.318, 18.75], [4.491, 7.348, 18.755], [7.044, 4.453, 18.663], [11.708, 4.41, 18.786], [7.065, 1.3, 20.136], [2.461, 1.121, 19.521], [11.674, 6.595, 20.552], [7.085, 6.574, 20.386], [4.568, 2.394, 20.427], [9.578, 2.37, 20.483]]}, "structure_relaxed_in_r2scan": {"lattice_angstrom": [[9.227, 0.0, 0.0], [4.614, 7.991, 0.0], [-5.234, -3.295, 35.707]], "species": ["Sc", "Sc", "Pt", "Sc", "Sc", "Sc", "Sc", "Sc", "Sc", "Sc", "Pt", "Pt", "Pt", "Si", "Si", "Si", "Si", "Si", "Si", "Si", "Si", "Si", "C", "C", "C", "C", "C", "C", "C", "C", "C", "Si", "Si", "Si", "Si", "Si", "Si", "Si", "Si", "Si", "C", "C", "C", "C", "C", "C", "C", "C", "C", "Si", "Si", "Si", "Si", "Si", "Si", "Si", "Si", "Si", "C", "C", "C", "C", "C", "C", "C", "C", "C", "Si", "Si", "Si", "Si", "Si", "Si", "Si", "Si", "Si", "C", "C", "C", "C", "C", "C", "C", "C", "C", "Si", "Si", "Si", "Si", "Si", "Si", "Si", "Si", "Si", "C", "C", "C", "C", "C", "C", "C", "C", "C", "Si", "Si", "Si", "Si", "Si", "Si", "Si", "Si", "Si", "C", "C", "C", "C", "C", "C", "C", "C", "C", "Si", "Si", "Si", "Si", "Si", "Si", "Si", "Si", "Si", "C", "C", "C", "C", "C", "C", "C", "C", "C", "Si", "Si", "Si", "Si", "Si", "Si", "Si", "Si", "Si", "C", "C", "C", "C", "C", "C", "C", "C", "C", "Si", "Si", "Si", "Si", "Si", "Si", "Si", "Si", "Si", "C", "C", "C", "C", "C", "C", "C", "C", "C", "Sc", "Sc", "Si", "Sc", "Sc", "Sc", "Sc", "Pt", "Pt", "Pt", "Pt", "Sc", "Sc", "Sc", "Sc", "Sc", "Sc", "Sc", "Sc", "Pt", "Pt", "Pt", "Pt", "Sc", "Sc", "Sc", "Sc", "Sc", "Sc", "Sc", "Sc", "Pt", "Pt", "Pt", "Pt"], "cartesian_positions_angstrom": [[5.453, 0.376, -14.951], [0.693, 0.383, -14.964], [12.301, 6.952, -14.473], [5.848, 3.286, -13.738], [9.537, 3.281, -13.77], [7.684, 7.086, -13.599], [3.077, 3.25, -12.513], [4.792, 6.206, -12.579], [10.576, 6.205, -12.57], [7.691, 0.982, -12.596], [7.708, 4.777, -12.424], [1.29, 0.975, -12.43], [4.85, 0.964, -12.423], [3.074, 5.318, -10.495], [7.69, 2.78, -10.475], [9.105, 5.275, -10.408], [6.274, 5.276, -10.416], [0.074, 0.052, -10.399], [6.081, 0.051, -10.398], [10.685, 2.62, -10.383], [4.697, 2.625, -10.382], [3.078, 0.039, -10.399], [7.691, 0.918, -9.88], [10.727, 6.209, -9.893], [4.652, 6.209, -9.894], [3.077, 3.523, -9.866], [7.69, 6.265, -9.683], [6.164, 3.551, -9.706], [9.219, 3.548, -9.707], [1.556, 0.898, -9.635], [4.601, 0.9, -9.636], [4.631, 6.214, -7.936], [10.748, 6.214, -7.935], [7.69, 0.908, -7.923], [3.077, 3.54, -7.918], [9.221, 3.551, -7.848], [6.16, 3.552, -7.849], [7.689, 6.235, -7.83], [1.543, 0.892, -7.798], [4.61, 0.894, -7.798], [12.304, 7.104, -7.33], [4.605, 4.446, -7.283], [10.776, 4.446, -7.283], [6.139, 7.1, -7.227], [9.215, 1.776, -7.236], [6.166, 1.776, -7.236], [9.241, 7.1, -7.228], [7.691, 4.449, -7.226], [3.077, 1.794, -7.213], [6.162, 1.776, -5.346], [7.69, 4.443, -5.343], [9.236, 7.1, -5.342], [9.219, 1.776, -5.346], [10.772, 4.445, -5.368], [12.304, 7.104, -5.386], [3.076, 1.787, -5.333], [4.608, 4.445, -5.368], [6.144, 7.099, -5.342], [7.69, 0.88, -4.723], [9.232, 3.555, -4.725], [10.774, 6.215, -4.73], [1.535, 0.889, -4.719], [3.077, 3.561, -4.721], [4.606, 6.216, -4.729], [4.617, 0.89, -4.719], [6.148, 3.555, -4.725], [7.69, 6.219, -4.716], [7.69, 0.888, -2.832], [9.227, 3.552, -2.832], [10.765, 6.215, -2.832], [1.538, 0.888, -2.832], [3.076, 3.552, -2.832], [4.614, 6.215, -2.832], [4.614, 0.888, -2.832], [6.152, 3.552, -2.832], [7.69, 6.215, -2.832], [0.0, 0.0, -2.209], [1.538, 2.664, -2.209], [3.076, 5.327, -2.209], [3.076, 0.0, -2.209], [4.614, 2.664, -2.209], [6.152, 5.327, -2.209], [6.152, 0.0, -2.209], [7.69, 2.664, -2.209], [9.227, 5.327, -2.209], [0.0, 0.0, -0.315], [1.538, 2.664, -0.315], [3.076, 5.327, -0.315], [3.076, 0.0, -0.315], [4.614, 2.664, -0.315], [6.152, 5.327, -0.315], [6.152, 0.0, -0.315], [7.69, 2.664, -0.315], [9.227, 5.327, -0.315], [7.69, 0.888, 0.315], [9.227, 3.552, 0.315], [10.765, 6.215, 0.315], [1.538, 0.888, 0.315], [3.076, 3.552, 0.315], [4.614, 6.215, 0.315], [4.614, 0.888, 0.315], [6.152, 3.552, 0.315], [7.69, 6.215, 0.315], [7.69, 0.888, 2.203], [9.227, 3.552, 2.203], [10.765, 6.215, 2.203], [1.538, 0.888, 2.203], [3.076, 3.552, 2.203], [4.614, 6.215, 2.203], [4.614, 0.888, 2.203], [6.152, 3.552, 2.203], [7.69, 6.215, 2.203], [6.152, 1.776, 2.826], [7.69, 4.44, 2.826], [9.227, 7.103, 2.826], [9.227, 1.776, 2.826], [10.765, 4.44, 2.826], [12.303, 7.103, 2.826], [3.076, 1.776, 2.826], [4.614, 4.44, 2.826], [6.152, 7.103, 2.826], [6.149, 1.775, 4.723], [7.687, 4.44, 4.722], [9.228, 7.107, 4.723], [9.227, 1.774, 4.719], [10.768, 4.44, 4.722], [12.303, 7.104, 4.716], [3.078, 1.775, 4.724], [4.613, 4.437, 4.719], [6.152, 7.105, 4.716], [7.687, 0.886, 5.351], [9.228, 3.55, 5.342], [10.769, 6.22, 5.351], [1.54, 0.887, 5.352], [3.078, 3.549, 5.358], [4.613, 6.215, 5.342], [4.614, 0.889, 5.369], [6.147, 3.549, 5.355], [7.687, 6.22, 5.35], [4.612, 6.213, 7.221], [9.228, 3.548, 7.223], [7.69, 6.225, 7.235], [7.684, 0.891, 7.238], [1.544, 0.892, 7.24], [10.768, 6.222, 7.238], [6.146, 3.542, 7.246], [3.078, 3.544, 7.25], [4.613, 0.893, 7.269], [9.228, 5.331, 7.822], [6.147, 5.327, 7.84], [0.0, -0.003, 7.843], [7.691, 2.662, 7.847], [3.08, 5.326, 7.856], [10.762, 2.663, 7.856], [3.077, 0.006, 7.891], [6.15, 0.004, 7.89], [4.611, 2.661, 7.91], [9.23, 5.317, 9.695], [6.136, 5.332, 9.712], [0.005, 0.001, 9.719], [7.705, 2.674, 9.741], [3.09, 5.329, 9.742], [10.749, 2.673, 9.758], [7.639, 7.985, 9.804], [10.82, 7.975, 9.8], [4.604, 2.707, 9.841], [9.223, 3.571, 10.324], [7.693, 6.195, 10.388], [10.764, 6.192, 10.406], [6.187, 3.557, 10.43], [1.512, 0.904, 10.45], [7.723, 0.904, 10.444], [4.62, 6.225, 10.467], [3.035, 3.554, 10.46], [4.617, 0.886, 10.545], [9.224, 6.955, 11.963], [6.305, 1.839, 12.082], [9.146, 3.88, 12.185], [2.844, 1.854, 12.182], [6.543, 5.164, 12.273], [9.229, 0.125, 12.322], [11.925, 5.135, 12.35], [9.625, 2.597, 14.04], [6.949, 7.239, 14.018], [11.573, 7.304, 13.87], [4.74, 3.104, 13.825], [9.196, 5.292, 14.524], [4.853, 5.542, 14.714], [4.665, 0.597, 15.044], [9.334, 0.447, 15.489], [7.098, 2.898, 15.301], [2.543, 3.276, 15.434], [11.59, 6.505, 16.351], [7.091, 6.598, 16.696], [7.064, 1.036, 17.298], [2.478, 1.186, 16.947], [4.645, 5.153, 17.318], [9.418, 5.147, 17.255], [4.776, 2.464, 17.765], [9.371, 2.476, 17.76], [9.657, 7.355, 18.686], [4.444, 7.344, 18.727], [7.062, 4.379, 18.588], [11.671, 4.425, 18.795], [7.065, 1.245, 20.097], [2.444, 1.121, 19.558], [11.678, 6.506, 20.869], [7.068, 6.594, 20.297], [4.572, 2.307, 20.513], [9.555, 2.314, 20.512]]}}], "notes_on_the_results": {"notes": ["the search could add or remove atoms at the chemical potentials given, as if from a reservoir, and the interface energy includes what that gained; had the two crystals been their only source, with pure elements left over, the same cells would give 1.19 J/m², or less if those elements reacted in turn"]}, "run_times": ["structure search with the learned potential PET-MAD (210 atoms): 655 s on 16 vCPUs (Intel Xeon).", "r²SCAN relaxation in our DFT code (210 atoms): 201 s on 16 vCPUs (AMD EPYC).", "r²SCAN single point in our DFT code (210 atoms): 770 s on 16 vCPUs (AMD EPYC)."]}